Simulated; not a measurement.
{"material": "amorphous SiO₂/largely crystalline HfO₂ with an oxide layer of 75% Sr and 25% Ca", "family": "dipole layers between amorphous silica and largely crystalline hafnia", "design": {"dopant": "Sr", "codopant": "Ca", "share": 25}, "added_cations_1e14_per_cm2": {"Ca": 1.81, "Sr": 5.44}, "method": "Learned potentials made this structure. NEP89 quenched the two films, and PET-MAD relaxed them, and then, with every mass set to 25 u, melted the middle of the stack at 5000 K, held it at 3200 K for 4.5 ps, cooled it to 1400 K in 9 ps and then to 100 K, and relaxed it. r²SCAN at 500 eV (PAW, Γ point, dipole correction) then relaxed it for up to 12 steps, towards 0.12 eV/Å. Atoms tagged 0 stayed where the potentials put them, and those tagged 2 moved as one body. The undoped stacks' and crystalline oxides' values were calculated beforehand in the DFT code, with the same PAW files. A threshold shift is the vacuum step of a blank, which is the same stack with a layer of HfO₂, less this stack's.", "check_against_measurements": "This method missed its check: for six elements, differences between mean shifts were 0.32 V off, where 0.25 was allowed and predicting no change gives 0.44. That supports a large change's direction, and not its size. The other quantities are unchecked. No measured shift was compared for Ca. Measured with Sr alone, in other stacks: the most negative of five caps of unknown dose (Kirsch et al., Applied Physics Letters, 2008), whose shifts were 0.25 to 0.6 V in size (Sivasubramani et al., VLSI Symposium 2007).", "limits": "There is no silicon channel, gate metal or fixed charge, and the layer was put at the interface by hand. The potentials have no explicit long-range electrostatics. PET-MAD's energies favour large dipoles more than r²SCAN's do, so it probably exaggerates differences between layers. The slab's free faces can set its gap. The melt's height is fixed by an assumed volume for each oxide, which the added thickness mostly repeats.", "note": "This is one small glass. Its step scatters from glass to glass by 0.6 to 1.2 V, depending on the layer, so only the mean of many is a prediction. A state's shares are as the DFT code divides it among the atoms, and another division would give other shares.", "zero_of_the_shifts": "The blank only adds HfO₂ to HfO₂, which should shift nothing, yet its vacuum step lies 0.26 ± 0.05 V from that of the stack with no layer, for an unknown cause. So the zero of these shifts is unsure by about that much, and those from the blank were mostly more negative than the measured ones.", "threshold_shift_of_all_cells_V": {"mean": -1.085, "standard_error": 0.088, "cells": 127, "mean_from_the_stack_with_no_layer": -0.816}, "r2SCAN": {"vacuum_step_hafnia_less_silica_eV": -0.396, "slab_gap_eV": 4.143, "highest_filled_state_shares": {"O": 0.94, "Si": 0.0, "Hf": 0.04, "Ca": 0.01, "Sr": 0.01}, "lowest_empty_state_shares": {"O": 0.67, "Si": 0.13, "Hf": 0.01, "Ca": 0.02, "Sr": 0.17}, "threshold_shift_V": -1.548, "largest_force_left_eV_per_angstrom": 0.105, "dopants": {"Ca": {"effective_coordination_number": 4.74, "oxygen_bond_angstrom": 2.35, "share_of_its_oxygens_on_Si": 0.56, "share_of_its_oxygens_on_Hf": 0.44}, "Sr": {"effective_coordination_number": 4.17, "oxygen_bond_angstrom": 2.443, "share_of_its_oxygens_on_Si": 0.56, "share_of_its_oxygens_on_Hf": 0.44}}, "Si_O_Si_bridges": 44, "oxygens_on_one_Si": 8, "O_O_bonds": 0}, "structure_from_the_learned_potentials": {"cell_angstrom": [10.5, 10.5, 29.0], "elements": "O O O O O Si Si O Si Si Si Si O O O O O O Si O O O Si O Si Si O Si Si O O O O O O Si O O O O Si O O O O Si Si Si O O O Si Si Si O O O O O O O Si O O O Si O O Si Si O O Hf Hf O Hf Hf O Hf O O O O O Hf O O O O Hf O O Hf Hf Hf Hf Hf O Hf O O Hf Hf O O O O O O O O Hf O O Hf O Hf O O O O O Hf O O Hf O O O O O Hf O O O O Hf O Hf O O O Hf O Ca Ca O Sr Sr O O Sr Sr O O O O Sr Sr O", "tags": "1110001010101101001111000100110001011100111010110101001111011100011100002121211222111211111221211111222121112222222222212111111221222111211212221111111111111111", "positions_angstrom": [[7.972, 0.149, 10.452], [1.157, 7.834, 9.498], [8.414, 8.267, 12.047], [3.056, 2.138, 5.234], [9.836, 2.84, 7.527], [6.588, 8.017, 8.484], [6.139, 2.215, 13.544], [6.633, 6.939, 7.28], [2.678, 8.23, 9.209], [5.746, 5.693, 6.792], [5.901, 6.561, 11.203], [9.728, 3.36, 5.973], [9.89, 9.353, 10.205], [3.701, 9.559, 12.933], [7.892, 8.933, 8.329], [2.063, 0.25, 11.223], [4.562, 0.267, 6.402], [6.863, 2.815, 7.467], [8.731, 6.642, 12.019], [2.568, 2.121, 14.147], [5.494, 2.834, 14.889], [6.34, 7.147, 9.781], [1.737, 2.535, 6.068], [1.404, 1.349, 7.144], [3.181, 6.99, 6.647], [0.668, 6.354, 9.927], [0.522, 5.616, 8.476], [4.098, 9.515, 7.268], [8.976, 9.713, 11.547], [5.217, 8.139, 14.568], [2.936, 9.624, 8.42], [5.341, 8.984, 8.157], [10.031, 4.957, 6.098], [9.457, 0.175, 12.688], [1.696, 6.51, 6.246], [1.744, 1.761, 10.756], [3.404, 8.51, 10.625], [3.249, 6.964, 13.06], [3.284, 7.019, 8.282], [5.412, 4.876, 8.153], [3.477, 9.957, 11.372], [0.556, 1.758, 9.639], [4.566, 5.59, 11.278], [1.871, 3.975, 6.836], [3.132, 2.505, 10.4], [6.883, 3.196, 5.872], [3.084, 5.713, 12.004], [1.684, 3.185, 13.367], [3.531, 8.483, 6.146], [9.243, 6.146, 13.419], [0.426, 2.668, 5.112], [4.455, 8.107, 13.21], [5.512, 3.273, 8.267], [0.095, 1.511, 8.1], [9.763, 6.298, 10.748], [7.27, 5.873, 11.758], [1.88, 5.796, 10.901], [2.651, 4.503, 13.018], [6.562, 4.777, 5.743], [4.634, 0.426, 10.791], [5.066, 2.585, 12.29], [8.792, 9.964, 9.163], [9.449, 0.382, 8.002], [4.343, 6.039, 6.067], [8.344, 2.953, 5.265], [4.657, 2.058, 10.854], [5.652, 2.72, 9.764], [5.554, 7.87, 12.059], [0.892, 5.282, 6.938], [4.426, 1.811, 6.025], [4.299, 2.592, 7.448], [5.72, 2.302, 5.177], [7.384, 1.769, 23.458], [0.391, 2.852, 19.64], [2.131, 0.626, 23.877], [0.366, 8.404, 19.775], [3.884, 1.776, 23.457], [5.616, 1.551, 20.053], [9.135, 0.34, 18.054], [2.128, 5.88, 23.885], [0.381, 3.029, 21.879], [9.131, 8.319, 23.826], [5.657, 9.108, 20.035], [0.388, 9.55, 18.179], [3.911, 2.667, 19.747], [5.636, 0.626, 23.88], [6.181, 0.623, 13.647], [5.469, 5.537, 16.371], [3.812, 4.016, 18.146], [7.365, 2.654, 19.743], [9.21, 1.692, 19.742], [0.379, 5.555, 22.07], [3.879, 7.03, 23.455], [2.139, 0.317, 18.138], [9.132, 9.687, 22.348], [5.648, 5.149, 18.293], [7.586, 8.2, 19.692], [5.604, 4.129, 20.182], [8.918, 5.345, 18.424], [1.876, 7.052, 19.55], [9.129, 5.878, 23.888], [0.38, 1.772, 23.458], [5.633, 9.69, 22.352], [2.294, 5.939, 16.588], [5.631, 5.882, 23.884], [2.121, 9.504, 20.268], [7.624, 9.295, 18.086], [2.186, 4.196, 20.242], [7.384, 0.304, 22.06], [5.631, 3.068, 23.832], [9.132, 3.064, 23.84], [2.13, 9.693, 22.349], [2.128, 8.321, 23.821], [0.38, 8.281, 21.868], [7.382, 7.026, 23.457], [0.38, 0.308, 22.062], [9.131, 4.436, 22.365], [7.391, 3.027, 21.879], [5.627, 8.322, 23.827], [3.685, 9.322, 18.262], [3.882, 8.282, 21.869], [2.097, 1.697, 19.809], [2.263, 5.383, 18.508], [8.974, 5.686, 16.513], [0.457, 1.668, 17.843], [5.635, 0.112, 18.313], [7.51, 3.012, 13.257], [7.386, 8.276, 21.87], [3.88, 5.554, 22.072], [3.992, 1.372, 18.092], [3.885, 0.308, 22.064], [5.631, 4.442, 22.362], [2.133, 3.067, 23.832], [7.277, 1.31, 18.17], [7.366, 3.968, 18.142], [9.431, 7.064, 19.369], [0.379, 7.028, 23.454], [9.078, 4.177, 20.214], [3.688, 8.171, 19.824], [9.13, 0.621, 23.878], [9.134, 9.486, 20.262], [7.383, 5.554, 22.071], [2.128, 4.44, 22.361], [3.883, 3.029, 21.875], [4.146, 0.597, 14.975], [0.506, 1.323, 15.438], [1.038, 2.628, 11.937], [3.693, 4.045, 15.629], [0.335, 5.807, 15.156], [7.058, 6.464, 18.88], [0.394, 4.496, 18.314], [8.998, 2.35, 11.708], [7.385, 9.64, 15.022], [0.439, 3.558, 14.299], [5.515, 10.11, 16.456], [9.132, 0.392, 16.129], [4.22, 6.561, 18.776], [4.06, 7.732, 16.496], [7.352, 4.789, 14.97], [2.248, 0.147, 16.199]]}, "structure_after_r2SCAN": {"cell_angstrom": [10.5, 10.5, 29.0], "elements": "O O O O O Si Si O Si Si Si Si O O O O O O Si O O O Si O Si Si O Si Si O O O O O O Si O O O O Si O O O O Si Si Si O O O Si Si Si O O O O O O O Si O O O Si O O Si Si O O Hf Hf O Hf Hf O Hf O O O O O Hf O O O O Hf O O Hf Hf Hf Hf Hf O Hf O O Hf Hf O O O O O O O O Hf O O Hf O Hf O O O O O Hf O O Hf O O O O O Hf O O O O Hf O Hf O O O Hf O Ca Ca O Sr Sr O O Sr Sr O O O O Sr Sr O", "tags": "1110001010101101001111000100110001011100111010110101001111011100011100002121211222111211111221211111222121112222222222212111111221222111211212221111111111111111", "positions_angstrom": [[7.945, 0.131, 10.444], [1.179, 7.828, 9.529], [8.429, 8.251, 12.008], [3.056, 2.138, 5.234], [9.836, 2.84, 7.527], [6.588, 8.017, 8.484], [6.079, 2.195, 13.646], [6.633, 6.939, 7.28], [2.693, 8.231, 9.222], [5.746, 5.693, 6.792], [5.93, 6.55, 11.223], [9.728, 3.36, 5.973], [9.899, 9.379, 10.2], [3.677, 9.512, 12.945], [7.892, 8.933, 8.329], [2.055, 0.239, 11.236], [4.562, 0.267, 6.402], [6.863, 2.815, 7.467], [8.754, 6.634, 12.043], [2.534, 2.058, 14.166], [5.369, 2.824, 14.953], [6.315, 7.194, 9.805], [1.737, 2.535, 6.068], [1.404, 1.349, 7.144], [3.181, 6.99, 6.647], [0.703, 6.336, 9.942], [0.522, 5.616, 8.476], [4.098, 9.515, 7.268], [8.96, 9.714, 11.538], [5.092, 8.117, 14.657], [2.936, 9.624, 8.42], [5.341, 8.984, 8.157], [10.031, 4.957, 6.098], [9.421, 0.183, 12.678], [1.696, 6.51, 6.246], [1.72, 1.761, 10.8], [3.447, 8.518, 10.618], [3.237, 6.915, 13.03], [3.284, 7.019, 8.282], [5.412, 4.876, 8.153], [3.473, 9.952, 11.396], [0.57, 1.768, 9.637], [4.608, 5.563, 11.268], [1.871, 3.975, 6.836], [3.116, 2.515, 10.476], [6.883, 3.196, 5.872], [3.119, 5.654, 11.985], [1.696, 3.17, 13.406], [3.531, 8.483, 6.146], [9.212, 6.165, 13.474], [0.426, 2.668, 5.112], [4.421, 8.06, 13.249], [5.512, 3.273, 8.267], [0.095, 1.511, 8.1], [9.826, 6.283, 10.801], [7.32, 5.851, 11.699], [1.941, 5.748, 10.855], [2.705, 4.422, 12.967], [6.562, 4.777, 5.743], [4.63, 0.435, 10.838], [5.137, 2.599, 12.303], [8.786, 9.967, 9.166], [9.449, 0.382, 8.002], [4.343, 6.039, 6.067], [8.344, 2.953, 5.265], [4.65, 2.068, 10.893], [5.621, 2.712, 9.761], [5.587, 7.806, 12.161], [0.892, 5.282, 6.938], [4.426, 1.811, 6.025], [4.299, 2.592, 7.448], [5.72, 2.302, 5.177], [7.297, 1.698, 23.635], [0.305, 2.83, 19.817], [2.044, 0.555, 24.054], [0.278, 8.376, 19.957], [3.796, 1.705, 23.634], [5.541, 1.496, 20.214], [9.055, 0.312, 18.218], [2.041, 5.808, 24.062], [0.294, 2.958, 22.056], [9.044, 8.248, 24.004], [5.565, 9.072, 20.185], [0.302, 9.534, 18.356], [3.823, 2.618, 19.932], [5.549, 0.554, 24.058], [6.09, 0.603, 13.761], [5.375, 5.47, 16.559], [3.726, 3.967, 18.329], [7.282, 2.612, 19.909], [9.126, 1.647, 19.897], [0.292, 5.484, 22.248], [3.792, 6.958, 23.632], [2.056, 0.295, 18.299], [9.045, 9.616, 22.526], [5.561, 5.099, 18.492], [7.502, 8.163, 19.863], [5.521, 4.071, 20.351], [8.835, 5.316, 18.598], [1.782, 7.031, 19.689], [9.042, 5.806, 24.065], [0.293, 1.701, 23.635], [5.546, 9.619, 22.529], [2.23, 5.88, 16.754], [5.544, 5.81, 24.062], [2.035, 9.462, 20.439], [7.537, 9.262, 18.251], [2.109, 4.149, 20.41], [7.297, 0.233, 22.237], [5.544, 2.997, 24.009], [9.045, 2.993, 24.018], [2.043, 9.622, 22.526], [2.041, 8.249, 23.998], [0.293, 8.21, 22.045], [7.295, 6.955, 23.634], [0.293, 0.236, 22.24], [9.044, 4.365, 22.543], [7.304, 2.956, 22.056], [5.54, 8.251, 24.004], [3.572, 9.26, 18.393], [3.795, 8.21, 22.046], [2.002, 1.65, 19.973], [2.185, 5.352, 18.686], [8.918, 5.642, 16.68], [0.372, 1.674, 18.002], [5.556, 0.074, 18.478], [7.495, 2.956, 13.461], [7.299, 8.205, 22.048], [3.793, 5.483, 22.249], [3.909, 1.332, 18.278], [3.798, 0.236, 22.242], [5.544, 4.371, 22.54], [2.046, 2.996, 24.01], [7.19, 1.287, 18.311], [7.283, 3.931, 18.301], [9.342, 7.052, 19.504], [0.292, 6.957, 23.632], [8.984, 4.13, 20.377], [3.594, 8.144, 19.985], [9.043, 0.55, 24.056], [9.044, 9.446, 20.433], [7.296, 5.482, 22.248], [2.041, 4.369, 22.538], [3.796, 2.958, 22.052], [4.054, 0.53, 15.067], [0.43, 1.424, 15.637], [0.989, 2.603, 11.991], [3.57, 3.941, 15.853], [0.256, 5.889, 15.287], [6.969, 6.422, 19.061], [0.312, 4.482, 18.515], [8.939, 2.372, 11.83], [7.289, 9.663, 15.193], [0.516, 3.639, 14.385], [5.417, 10.082, 16.605], [9.087, 0.364, 16.283], [4.135, 6.51, 18.971], [4.064, 7.641, 16.652], [7.265, 4.668, 15.226], [2.155, 0.218, 16.35]]}, "run_times": ["melt and quench of 2 cells with the learned potential PET-MAD, 64 runs (160 atoms): 2,532 to 5,174 s each on 4 vCPUs (AMD EPYC, Intel Xeon).", "r²SCAN relaxation, 127 runs (160 atoms): 103 to 1,049 s each on 16 vCPUs (AMD EPYC, Intel Xeon).", "HSE06 single point, 4 runs (160 atoms): 415 to 643 s each on 16 vCPUs (AMD EPYC)."]}